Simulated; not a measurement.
{"formula": "BaNi2As4", "space_group": "I4/mmm", "property": "electric field gradients and quadrupole couplings", "method": {"name": "r²SCAN", "program": "our DFT code", "known_error": "In our tests on 74 crystals, 83 quadrupole couplings of various elements lay typically 10% from the measured ones, and within 25% four times in five, though small ones can be far off."}, "notes": ["The gradients are for atoms at rest. Vzz is the tensor's principal value of largest size. A coupling is the size of eQVzz/h, for the isotope's tabulated quadrupole moment Q (Stone, IAEA, INDC(NDS)-0833, 2021).", "The gradient at Ni is less sure than the known error says. In our repeats of gradients over 0.3 × 10²¹ V/m² that passed our other checks, our DFT code's and VASP's sizes differed by over a quarter at 17 of 48 sites of Ni and 12 of 44 of Ir, against 4% of all others."], "caution": "Some of these results are doubtful; see the notes after them.", "structure": {"cell": {"a": 7.018, "c": 5.991}, "sites": [["Ba", "2a", 0, 0, 0], ["Ni", "4d", 0, 0.5, 0.25], ["As", "8j", 0.2471, 0.5, 0]], "relaxed_in": "r²SCAN", "starting_structure": "a guess, made by putting other elements into another crystal's structure, and relaxing or resizing it with learned potentials"}, "values": {"sites": {"Ba": {"Vzz_1e21_V_per_m2": -5.85, "asymmetry": 0.0, "isotope": "137Ba", "quadrupole_coupling_size_MHz": 33.4, "highest_NQR_line_MHz": 16.7}, "Ni": {"Vzz_1e21_V_per_m2": -0.56, "asymmetry": 0.0, "isotope": "61Ni", "quadrupole_coupling_size_MHz": 2.19, "highest_NQR_line_MHz": 1.09}, "As": {"Vzz_1e21_V_per_m2": -17.6, "asymmetry": 0.98, "isotope": "75As", "quadrupole_coupling_size_MHz": 133, "highest_NQR_line_MHz": 76.1}}}, "ground_state": {"method": "r²SCAN", "program": "our DFT code", "energy_above_hull_meV_per_atom": 61, "magnetic_order": "none"}, "notes_on_the_results": {"notes": ["By Löwdin's projections, As's p orbital along the axis of Vzz holds 1.39 electrons, and the two across it 1.09 each on average. These counts move charge from anions to cations, so they compare only between sites with like neighbours, and to about 0.03 electron. In our tests such counts followed large changes of a gradient, but not always those of about 10%.", "At Ba and Ni, a coarser mesh of k-points may change the gradient by up to a quarter, or by 0.04 × 10²¹ V/m² where it is small.", "Where the asymmetry is near 1, Vzz's sign and axis say little.", "The remaining notes are on the crystal's structure and ground state.", "Another structure of this formula, one built by analogy with a form of BaNi₂P₄, in space group Immm, lies 7 meV per atom below the crystal."]}, "run_times": {"this_property": ["Our DFT code, r²SCAN single point with electric field gradients (7 atoms, 14×14×14 k-mesh): 11 s on 16 vCPUs (Intel Xeon).", "Our DFT code, r²SCAN single point with electric field gradients (7 atoms, 11×11×11 k-mesh): 38 s on 4 vCPUs (Intel Xeon).", "Our DFT code, r²SCAN single point (7 atoms, 9×9×9 k-mesh): 32 s on 4 vCPUs (Intel Xeon).", "Together these used 7.6 vCPU-minutes."]}}